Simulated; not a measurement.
{"formula": "HfZr2Ga9", "space_group": "P4/mmm", "property": "relaxed structure and formation energy", "method": {"name": "r²SCAN", "program": "dft", "known_error": "On alloys and other crystals with few anions or none in our tests, it missed measured formation enthalpies by 0.05 eV per atom and volumes by 1.5% on average. Its competing phases and elements may have used any of our builds. Put on one zero, their energies agreed within 0.13 meV per atom in nine of ten, but about one magnetic run in fifty ended in another state."}, "notes": ["A learned potential took the relaxation's first steps, and DFT finished it. No distortion of lower symmetry was looked for, except any that an order of spins or orbitals brings, so the crystal may be unstable against one.", "The values with spin–orbit coupling rest on a further run, with no atom moved. All the others leave it out.", "The hull is built from a list of measured and predicted phases of these elements, in the same method. Most of those were relaxed by a learned potential and then loosely by DFT, which in a few left the potential's cell as it was.", "In our tests the cohesive energies of 22 transition metals missed by 0.4 eV per atom on average, and a compound carries its elements' errors in proportion.", "The states at the Fermi level are averaged over about 0.1 eV.", "A label such as Ga1 counts that element's sites, in the structure's order.", "The formation energy is relative to hcp Hf, ω-Zr (lower in r²SCAN than its usual form) and α-Ga.", "Our list of phases has no other structure of this formula, so none was compared."], "values": {"formation_energy_eV_per_atom": -0.442, "energy_above_hull_meV_per_atom": 43, "cohesive_energy_eV_per_atom": 4.05, "band_gap_eV": 0.0, "states_at_fermi_level_per_eV_per_atom": 0.37, "unenhanced_sommerfeld_coefficient_mJ_per_K2_per_mol_of_atoms": 0.88, "density_g_per_cm3": 8.04, "volume_Å3_per_atom": 17.01, "magnetic_order": "none", "formation_energy_with_spin_orbit_eV_per_atom": -0.441, "band_gap_with_spin_orbit_eV": 0.0, "states_at_fermi_level_with_spin_orbit_per_eV_per_atom": 0.37, "dimensions_of_bonding": 3, "is_polar": false, "nearest_neighbours_Å": {"Ga–Ga": 2.88, "Hf–Ga": 2.88, "Zr–Ga": 2.88}, "neighbours": {"Hf": "12 Ga at 2.88 Å [cuboctahedron]", "Zr": "12 Ga (4 at 2.88, 4 at 2.89 and 4 at 2.90 Å) [cuboctahedron]", "Ga1": "8 Ga at 2.88 Å and 4 Hf at 2.88 Å [cuboctahedron]", "Ga2": "8 Ga (4 at 2.88 and 4 at 2.89 Å) and 4 Zr at 2.89 Å [cuboctahedron]", "Ga3": "4 Zr at 2.88 Å and 8 Ga (4 at 2.89 and 4 at 2.90 Å) [cuboctahedron]", "Ga4": "2 Hf at 2.88 Å, 8 Ga (6 at 2.88 and 2 at 2.90 Å) and 2 Zr at 2.90 Å [cuboctahedron]"}, "lowest_mixture_of_other_formulas": [{"formula": "ZrGa3", "space_group": "I4/mmm", "share_of_atoms": 0.667, "formation_energy_eV_per_atom": -0.521, "structure_is_from": "the Materials Project"}, {"formula": "HfGa3", "space_group": "I4/mmm", "share_of_atoms": 0.333, "formation_energy_eV_per_atom": -0.412, "structure_is_from": "the Materials Project"}], "energy_above_that_mixture_meV_per_atom": 43}, "structure": {"cell": {"a": 4.073, "c": 12.306}, "sites": [["Hf", "1a", 0, 0, 0], ["Zr", "2g", 0, 0, 0.3328], ["Ga", "1c", 0.5, 0.5, 0], ["Ga", "2e", 0, 0.5, 0.5], ["Ga", "2h", 0.5, 0.5, 0.3331], ["Ga", "4i", 0, 0.5, 0.165]], "relaxed_in": "r²SCAN", "before_relaxation": {"source": "a calculated one from the Alexandria database", "space_group": "P4/mmm", "cell": {"a": 4.117, "c": 12.365}, "sites": [["Hf", "1a", 0, 0, 0], ["Zr", "2g", 0, 0, 0.3326], ["Ga", "1c", 0.5, 0.5, 0], ["Ga", "2e", 0, 0.5, 0.5], ["Ga", "2h", 0.5, 0.5, 0.3328], ["Ga", "4i", 0, 0.5, 0.165]]}}, "notes_on_the_results": {"notes": ["No lower state came from starting with parallel or opposed spins."]}, "run_times": {"relaxation_and_ground_state": ["The learned potential PET-MAD, first guess at the structure, which DFT may not use (12 atoms): 17 s on 4 vCPUs (AMD EPYC).", "r²SCAN single point, 6 runs (12 atoms): from 9 s (144 k-points, light settings) to 24 s (144 k-points, spin-polarised, light settings) on 4 vCPUs (AMD EPYC), summing to 99 s.", "r²SCAN single point, 4 runs (24 atoms, 72 k-points, spin-polarised, light settings): 11 to 20 s each on 16 vCPUs (AMD EPYC), summing to 59 s.", "r²SCAN relaxation, 2 runs (12 atoms, 4 steps): 10 s (243 k-points) and 15 s (432 k-points) on 16 vCPUs (AMD EPYC).", "r²SCAN single point with band energies (12 atoms, 256 k-points, bands at 130 k-points): 13 s on 16 vCPUs (AMD EPYC).", "r²SCAN single point with density of states (12 atoms, 147 k-points, 1,176-point k-mesh for the density of states): 8 s on 16 vCPUs (AMD EPYC).", "r²SCAN+SOC single point with density of states (12 atoms, 147 k-points, 1,176-point k-mesh for the density of states): 38 s on 16 vCPUs (AMD EPYC).", "Together these used 46 vCPU-minutes."]}}